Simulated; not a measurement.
{"formula": "CeP2", "space_group": "Cc", "property": "magnetic ordering temperature, exchange couplings and magnons", "method": {"name": "r²SCAN fit to collinear orders' energies, with a classical Monte Carlo", "program": "The DFT code and UppASD 6.0.2", "known_error": "Our tests had too few crystals with such spins to give its error."}, "notes": ["These values belong to the calculated collinear order, which may well not be the real one, and another order would have others.", "The Curie–Weiss temperature is much rougher than an ordering temperature, and can have the wrong sign where couplings compete.", "With the same couplings, quantum spins S would have mean-field and Curie–Weiss temperatures (S + 1)/S times as large as these classical ones.", "An element's sites are numbered as they come in the structure.", "The remaining notes are on the crystal's structure and ground state.", "r²SCAN leaves the 4f electron of trivalent Ce at the Fermi level, which can make an insulator a metal. A partly filled 4f shell has several states in r²SCAN, and a calculation can end in one that is up to 0.1 eV per atom above the lowest.", "In our tests on intermetallic compounds and pnictides of trivalent Ce, HSE06 closed so narrow a gap in about half, and widened it in most others. So the gap in r²SCAN can be too wide as well as too narrow, and the crystal may be a metal.", "r²SCAN can choose the wrong magnetic order, or give one to a crystal that really has none."], "caution": "Some of these results are doubtful; see the notes after them.", "values": {"curie_temperature_K": null}, "structure": {"cell": {"a": 12.41, "b": 13.841, "c": 8.743, "beta": 134.76}, "sites": [["Ce", "4a", 0, 0.0417, 0], ["Ce", "4a", 0.0724, 0.2731, 0.2998], ["Ce", "4a", 0.2776, 0.3084, 0.9049], ["Ce", "4a", 0.395, 0.0388, 0.1986], ["P", "4a", 0.0985, 0.1216, 0.7922], ["P", "4a", 0.1897, 0.3715, 0.1393], ["P", "4a", 0.2095, 0.4667, 0.3726], ["P", "4a", 0.2162, 0.1277, 0.6858], ["P", "4a", 0.2906, 0.1301, 0.3876], ["P", "4a", 0.3624, 0.255, 0.3196], ["P", "4a", 0.3639, 0.3841, 0.6738], ["P", "4a", 0.4633, 0.1323, 0.9738]], "relaxed_in": "r²SCAN", "starting_structure": "a calculated one from the Materials Project"}, "ground_state": {"method": "r²SCAN", "program": "dft", "energy_above_hull_meV_per_atom": 0, "magnetic_order": "ferromagnetic", "kind_of_order_is_decided_in_this_method": false}, "notes_on_the_results": {"notes": ["Those differ slightly, which adds to the error of any difference between the runs, and can by itself fail a check.", "The fit is too poor for any of the figures below to be given as a value. Such a misfit comes from couplings of more than two spins, from orbitals that are filled differently in different orders, or from longer couplings than could be fitted.", "The couplings are from the energies of collinear orders, with the relaxed crystal held. 116 runs were made, in cells of up to 48 atoms, of which 1 is left out, for moments that changed their sizes or directions. The k-meshes have 36 to 75 points.", "They are fitted to E = −Σ J e·e over pairs of unit vectors, so a positive J favours parallel spins. There are 7 couplings, out to 4.3 Å, which take in those of longer bonds. Of the couplings, 2 are too small to tell from none, and taken as none. The fit misses the energies by 1.0 meV per spin, where those energies span 7.0 meV per spin. The spins are Ce1 1.0, Ce2 1.0, Ce3 1.0 and Ce4 1.0 μB, by the orders' net moments. In this method it is a metal, whose couplings can reach much further than these cells show, so the fit is rougher than an insulator's. Spin–orbit coupling is left out, and the functional describes the f moments of Ce badly, so what follows may be far from the truth.", "The chief couplings in meV, each with the first atom's number of such neighbours: Ce1–Ce2 +1.17 (1 at 3.82 Å); Ce1–Ce4 +2.65 (1 at 3.88 Å); Ce2–Ce3 +1.54 (1 at 3.97 Å); Ce2–Ce4 +1.33 (1 at 4.05 Å); Ce3–Ce4 +1.33 (1 at 4.17 Å).", "All of one atom's couplings add up to: Ce1 +3.82, Ce2 +4.05, Ce3 +2.87, Ce4 +5.31 meV.", "In the model this order is stable against every small turn, so no spiral, canting or other order lies lower.", "In a classical Monte Carlo (UppASD) it orders at 1.7 K, against 16 K in mean field. Moments this small change their size as they turn, which the model leaves out, so the temperatures may be wrong by a factor of two or more. The Curie–Weiss temperature is +16 K.", "Magnons, by UppASD's linear spin-wave theory without anisotropy: their band is 17 meV wide, and the stiffness D of ħω = Dq² is 12 meV Å², the geometric mean of three principal values that run from 6.9 to 17. That is an exchange stiffness A of 0.07 pJ/m. The higher magnons would be broadened by the electrons' spin flips. The model holds these small moments at a fixed size, so its magnons may be far off.", "The remaining notes are on the crystal's structure and ground state.", "The magnetic order is undecided, since the lowest states are too close to rank with confidence."]}, "run_times": {"this_property": ["r²SCAN single point, with its SCF unconverged, 3 runs (spin-polarised): from 7.2 min (24 atoms, 75 k-points) to 14 min (48 atoms, 36 k-points) on 16 vCPUs (AMD EPYC), summing to 31 min.", "r²SCAN single point, 26 runs (spin-polarised): from 11 min (24 atoms, 75 k-points) to 56 min (48 atoms, 36 k-points) on 16 vCPUs, summing to 14 h.", "r²SCAN single point (48 atoms, 36 k-points, spin-polarised): 25 min on 32 vCPUs (AMD EPYC).", "r²SCAN single point, 89 runs (spin-polarised): from 83 s (24 atoms, 75 k-points) to 4.3 min (48 atoms, 48 k-points) on 16 vCPUs, summing to 3.8 h.", "UppASD, classical Heisenberg Monte Carlo temperature scan with the model's ground state and spin waves (8 spins and 10 couplings per cell, supercells of some thousands of spins): 33 s on 16 vCPUs (AMD EPYC).", "Together these used 301 vCPU-hours."]}}